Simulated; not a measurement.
{"formula": "NaCeSiS4", "space_group": "P2_1/m", "property": "Bader charges", "method": {"name": "r²SCAN, with Bader's analysis of the density", "program": "our DFT code", "known_error": "In our tests on over 100 crystals, our DFT code's and VASP's mean charges of an element differed by 0.01 e in the median, and by about 0.3 e at most, in perchlorates, where our DFT code's match a calculation with all the electrons."}, "notes": ["A Bader charge is not an oxidation state: in a salt it's usually smaller, and in an alloy it also counts how the atoms share the space.", "Our own script averages the atoms' charges, and gives any maximum of the density on a bond between two like atoms of a non-metal or metalloid to those atoms.", "The remaining notes are on the crystal's structure and ground state.", "r²SCAN leaves the 4f electron of trivalent Ce at the Fermi level, which can make an insulator a metal. A partly filled 4f shell has several states in r²SCAN, and a calculation can end in one that is up to 0.1 eV per atom above the lowest.", "r²SCAN can choose the wrong magnetic order, or give one to a crystal that really has none."], "caution": "The crystal's structure or ground state is in some doubt; see the notes after the results.", "values": {"mean_charges_e": {"Na": 0.9, "Ce": 1.92, "Si": 2.71, "S": -1.38}, "mean_basin_volumes_Å3": {"Na": 10.5, "Ce": 20.2, "Si": 5.4, "S": 32.4}}, "structure": {"cell": {"a": 6.543, "b": 6.549, "c": 8.018, "beta": 105.44}, "sites": [["Na", "2e", 0.2527, 0.25, 0.0589], ["Ce", "2e", 0.2317, 0.25, 0.5559], ["Si", "2e", 0.7737, 0.25, 0.6985], ["S", "2e", 0.5704, 0.25, 0.8606], ["S", "2e", 0.6061, 0.25, 0.4305], ["S", "4f", 0.0139, 0.001, 0.2563]], "relaxed_in": "r²SCAN", "starting_structure": "a calculated one from the Alexandria database"}, "ground_state": {"method": "r²SCAN", "program": "our DFT code", "energy_above_hull_meV_per_atom": 0, "magnetic_order": "antiferromagnetic"}, "notes_on_the_results": {"notes": ["The remaining notes are on the crystal's structure and ground state.", "Beside the open 4f shell of trivalent Ce, the gap in r²SCAN usually opens at the 4f levels, and one of this size was typically a third of HSE06's in our tests."]}, "run_times": {"this_property": ["Our DFT code, r²SCAN single point with Bader charges (28 atoms, 63 k-points, spin-polarised): 12 min on 16 vCPUs (Intel Xeon)."]}}